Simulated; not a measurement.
{"formula": "Ag2MgSbS4", "space_group": "I-4", "property": "orbital make-up of the electronic states", "method": {"name": "r²SCAN+rVV10, with Löwdin's projections of the states", "program": "our DFT code", "known_error": "In our tests on 61 crystals, our DFT code and VASP agreed within 0.05 eV on a centre and 1 point on a share nine times in ten, but another choice of orbitals often changes a share by 10 to 60% of itself, and typically moves a centre by 0.1 eV, or by 0.3 for an early metal's d and 0.7 for a metal's p."}, "notes": ["Our DFT code projects the states on free atoms' orbitals, made orthogonal by Löwdin's method, and our own script averages over energy, so counts and shares are approximate.", "A shell's centre is the mean energy of the middle 80% of its filled states, over all its element's atoms, and its marks are the means around their 10% and 90% points. Its count includes its share of the bonds, so a formally empty shell has one too.", "Energies are from the Fermi level, and states are counted down to −12 eV, or −17 for Sb 5s, Sb 5p and S 3p. A shell may have gaps between its marks, so its centre is a mean and needn't be a level. Weight in a distant band can pull a mark far out, and the centre too.", "Densities of states are of both spins, and are converged to about 5%, except beside narrow peaks and in dips. Those at the Fermi level are averaged over about 0.1 eV, so beside a steep edge they take in its tail.", "The rest of the states lies in shells that aren't named, such as most elements' outer s, or in no orbital, as between the atoms. Most metals' empty p shells aren't projected on, so their neighbours' counts and shares take in part of that weight.", "These states are calculated without spin–orbit coupling, which would split Sb 5p."], "caution": "The crystal's structure or ground state is in some doubt; see the notes after the results.", "structure": {"cell": {"a": 5.848, "c": 11.333}, "sites": [["Ag", "2a", 0, 0, 0], ["Ag", "2c", 0, 0.5, 0.25], ["Mg", "2b", 0, 0, 0.5], ["Sb", "2d", 0, 0.5, 0.75], ["S", "8g", 0.2414, 0.245, 0.6222]], "relaxed_in": "r²SCAN+rVV10", "starting_structure": "a calculated one from the Alexandria database"}, "values": {"filled_shells": {"Ag 4d": {"electrons_per_atom": 9.8, "centre_eV": -3.76, "lower_mark_eV": -5.0, "upper_mark_eV": -1.8}, "Sb 5s": {"electrons_per_atom": 1.7, "centre_eV": -9.82, "lower_mark_eV": -14.6, "upper_mark_eV": -1.3}, "Sb 5p": {"electrons_per_atom": 2.3, "centre_eV": null, "lower_mark_eV": null, "upper_mark_eV": -2.8}, "S 3p": {"electrons_per_atom": 4.9, "centre_eV": -3.64, "lower_mark_eV": -5.7, "upper_mark_eV": -1.3}}, "states_at_the_fermi_level_per_eV_per_atom": 0.26, "mean_states_per_eV_per_atom_in_ranges_from_the_fermi_level": {"−1.5 to 0 eV": 0.36, "−0.3 to 0 eV": 0.33, "0 to 0.3 eV": 0.2, "0 to 1.5 eV": 0.086}, "shares_at_the_fermi_level_percent": {"S 3p": 66, "Sb 5s": 20, "Ag 4d": 7, "the rest": 6}, "states_at_the_fermi_level_per_eV_per_atom_of_its_element": {"Ag 4d": 0.073, "Sb 5s": 0.43, "Sb 5p": 0.007, "S 3p": 0.35}}, "ground_state": {"method": "r²SCAN+rVV10", "program": "our DFT code", "energy_above_hull_meV_per_atom": 136, "magnetic_order": "ferromagnetic", "kind_of_order_is_decided_in_this_method": false}, "notes_on_the_results": {"notes": ["Part of Sb 5p lies far down, among the s bands, which pull its lower mark down to −13.5 eV, and can pull its centre too, which comes out at −5.99 eV, so neither is given as a value.", "Within 1.5 eV of the Fermi level the density of states, per eV and atom and averaged over about 0.1 eV, is highest (0.96) at −1.25 eV. It stays above half of that from −2.78 to −1.02 eV, which reaches beyond those 1.5 eV. Unaveraged, it is under 0.002, as in a gap or a very light band, from about +0.54 to +1.34 eV.", "The remaining notes are on the crystal's structure and ground state.", "The magnetic order is undecided, since no order with opposed spins was tried. DFT often gives a metal weak moments that the real one lacks, so this one's may not be real."]}, "run_times": {"this_property": ["Our DFT code, r²SCAN+rVV10 single point with density of states (8 atoms, 7×7×7 k-mesh, 13×13×13 k-mesh for the density of states, spin-polarised): 48 s on 16 vCPUs (AMD EPYC)."]}}